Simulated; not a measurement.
{"film": "CuAl", "face": "η₂-CuAl(001)", "precursor": "Cu(P(CH3)3)(acac)", "co_reactants": ["Al(N(CH3)2)3", "H2"], "abbreviations": {"Hacac": "acetylacetone (enol), C5H8O2", "acac": "acetylacetonate, C5H7O2"}, "about": "A calculated cycle of thermal atomic layer deposition (ALD), in growth on one face of the film itself, so it says nothing of nucleation on another material. Its values are calculated, and use a measurement only where they say so. The precursor and the process may never have been tried, and volatility wasn't calculated. * marks an adsorbed species, (g) a gas and (s) a solid. Formulas show which atoms are joined, and no multiple bonds.", "caveat": "In rev-vdW-DF2's tests of this slab with Cl, CO and an adatom, a finer k-mesh than the energies' moved an energy of adsorption by up to 0.02 eV (1.6%), a wider cell (where the site was the same) by 0.01 eV (1.1%), and more held layers by 0.05 eV (3.6%), where the percentages are of those energies' mean size. The film is taken to be this form of the crystal, though it may grow in another, or be amorphous.", "series": ["Thermal ALD on η₂-CuAl(001) with Al(N(CH3)2)3 and then H2, in which the metal's precursor changes", "Thermal ALD on η₂-CuAl(001) from Cu(P(CH3)3)(acac), in which the co-reactant changes", "Thermal ALD from Cu(P(CH3)3)(acac) and Al(N(CH3)2)3 and then H2, in which the film or its face changes"], "conditions": "Cu(P(CH3)3)(acac) at 10 Pa for 2 s, then Al(N(CH3)2)3 at 100 Pa for 10 s, then H2 at 100 Pa for 10 s, each followed by 5 s in vacuum. Single Al(N(CH3)2)3 units are in equilibrium with larger molecules, which are taken to land as such units with no barrier.", "method": {"slab": "The slab was cut from the crystal at rev-vdW-DF2's lattice (a = 12.064, b = 4.085, c = 6.914 Å), and is 11.3 Å thick, with its lowest 70% of atoms held and Al and Cu outermost. That cell is monoclinic, with β = 124.9°. In rev-vdW-DF2 it had the lowest surface energy of 43 endings of 6 low-index faces that aren't polar, each in its smallest cell, at chemical potentials midway between those of the film's equilibria with its two neighbouring solids.", "dft": "Plane-wave PAW DFT in our DFT code. Each adsorbed fragment and each step was calculated alone on a slab about 11 to 14 Å wide. Learned potentials proposed poses and paths, and rev-vdW-DF2 gave the structures and the adsorbates' harmonic vibrations. r²SCAN+rVV10, optB88-vdW and RPBE are single points on those. optB88-vdW is close kin to rev-vdW-DF2, so their agreement shows little. RPBE has no dispersion, and can leave a molecule unbound on those structures, which acts as a false barrier to its landing, so its kinetics means little for bulky precursors.", "network": "The steps were listed by rule: the loss of each ligand, the scissions of small fragments, chosen transfers of H and of ligands, and the ways to volatile products. A step outside that list may be faster. A metal complex or silane that any of our cycles doses is taken only in the pose in which it lands, even where a step makes it on the face. Some have a form that is lower by 0.2 to about 2 eV, so such a step can be far too slow. A larger ligand breaks down only by the one or two routes that a rough search with the learned potential PET-MAD found easiest, and takes H in one order. That choice matters: for one Ru precursor, adding other cycles' carbon fragments cut the growth 7 to 600 times, and the precursor's own deposition thousands of times. The co-reactant by itself runs on all this cycle's steps, which depend on the precursor's ligands, so its own deposit, and whether growth counts as self-limited, can differ greatly between cycles on one face.", "rates": "Harmonic transition-state theory, on the adsorbates' own modes less a saddle's lowest, with those under 50 cm⁻¹ raised to that, and ideal gases with their full entropy. There's no tunnelling, and equivalent paths count once. Diffusion and a molecule's landing in its adsorbed state are assumed to have no barrier. An atom joins or leaves a solid, with no barrier, as a bare adatom. On a flat face a lone one usually lies well above the solid, so the last ligand may leave more easily at a real step or island. A metal atom can also do so with one of the face's O, as at a kink, and in a further run with one halogen. Either can give etching, which may or may not be real. Where DFT's layers of a compound film's own elements, or of Al or Zn, gather into islands, atoms also pass straight between those and the solids, which can speed etching as well as growth, though a step's values are a lone adatom's. Other atoms first have to leave theirs.", "simulation": "Our own mean-field rate equations, with 15 sites a nm² and nothing fitted to measurements, ran from the clean face for up to 100 cycles. Residues can go on building up for thousands, so even a growth that isn't marked as still changing may later fall, or stop. By-products never return, one with a metal, Si or B but no C or H leaves no faster than its vapour pressure in that functional allows (where it isn't also a reactant, and the calculated solids and 100 Pa of O2 can make it up; RPBE's is often many powers of ten above the others', and can give false etching), and the face keeps its structure. In a cycle, residues stay on top and block the face, and a solid that their chemical potentials favour is only noted. The precursor was also run by itself, on the steps that all its cycles on this face share, and once more with its metal's carbides, nitrides, oxides and phosphides free to grow and one atomic layer of the film within reach. Any carbon of its own can also become graphite, with no barrier, in a third such run, and in no other. In those three its own O, and its N except on a nitride, are crowded as its other fragments are. No other solid has a surface of its own, so the model can miss the growth of an oxide that ends a real window. The cycles ended sooner only where they repeated exactly, or were very slow to integrate. Any others are marked as still changing if their deposit varied by over 5% plus 0.005 atoms a nm² in the last 30, unless they swing. A swing's mean can depend on the time steps. The metal and each calculated compound of the film's two elements can grow, with no barrier to nucleation or to mixing, though a bare metal atom reaches a compound only through its pure solid, and one atomic layer of the earlier film can react in each cycle, or in the whole of a reactant's run by itself. Many windows rest on that depth. Bare foreign adatoms that are under 1e-20 a site name no solid, unless the face also holds islands of them, or bare carbon chains.", "crowding": "A fragment's binding weakens as in DFT's layers of it, or of one with the same two or more atoms other than H, and steeply beyond the densest, which a small cell can make too sharp for a large ligand. Any other, and NH3, is raised by the layer's spreading pressure times its van der Waals footprint, and if it's volatile by at most its binding. Any attraction in DFT's layers is left out, unless single atoms gather into islands. A gas with a calculated vapour pressure counts as volatile above 1e-4 Pa, a sharp switch that can itself start or stop the growth. Only this cycle's own layers lend their curves, so another cycle on this face may crowd the same fragment differently. A molecule that may lie on top of the layer takes almost no room, so one that evaporates slowly can pile up past a layer. A metal complex's saddle is raised as its reactants are, and any other by the mean of its two sides. There are no hydrogen bonds between unlike species, so NH3 and H2O are hindered too much. In 5678 of our rev-vdW-DF2 calculations of a fragment or a saddle in a layer of another, made after this rule was chosen, the mean rise was 0.52 eV, and 0.80 eV by this rule, whose mean error was 0.50 eV (77% of the rises' mean size). 40% of those layers were of O, CO, Cl or F, and 75% on pure metals. A full layer can jam, since a step's products need their whole size in it, which can give a false lack of growth. Growth can be very sensitive to those sizes: making one residue 7% smaller cut one cycle's a hundredfold, and giving fragments that differ only in H their own sizes, in place of one, moved some onsets by over 200 K, in several functionals alike. The model also assumes that H crowds only H, that bare metal atoms crowd only each other, that a co-reactant's own O, N, halogen, Si, B, Al or Zn species crowd only each other (but for O beside a halide or oxide precursor), and that all the rest crowd each other. In DFT's layers those groups do crowd each other. The assumption stands in for a real layer's defects and for reactions on top of it, so the groups' amounts can add up to more than a real face holds. One further run has a single group. Where a layer was calculated in two cells, and its lone fragment binds more strongly in the wider one than in the narrower, that gain is left out, as is any smaller repulsion."}, "checks_against_measurements": ["This model missed our pass mark against published processes (70% of each outcome right, and temperatures within 50 K, better than guessing their median and 75% in order). So did an earlier version, whose cases guided its changes. It ran at its own doses, on flat faces, and is fitted to no case, but wasn't built blind to any. Growth counted, self-limited or not, at any temperature that the paper tried, unless one foreign solid stayed favoured. The figures are rev-vdW-DF2's. Its new cases are too few for a pass. Of 6 processes that grew the metal, it grew it in 3, but all of those are just old cases with one more dose. In 6 that grew an oxide or a nitride, it grew no metal, but nothing else either. For 7 precursors, its temperatures of decomposition were a mean 219 K from the published ones (42% of the absolute temperature; +162 K with its sign), or 120 K (23%; +40 K) if their carbon can become graphite, against 85 K for guessing their median. Many of the published ones are only upper bounds, and one is disputed. On the old cases, which are no test of the changes, it grew the metal in 19 of the 24 that did (RPBE in 4, and rev-vdW-DF2 in 2 if every adsorbate crowds every other), and wrongly in 3 of the 11 that didn't. It was off by 78 K (16%; +58 K) in 18 lowest reported temperatures of growth, against 47 K for guessing, and by 267 K (50%; +255 K) in 8 of decomposition, or 126 K (24%; +37 K) with graphite, against 86 K. Temperatures outside 50 to 650 °C count as those ends, and without graphite 9 of the 15 precursors didn't decompose below 650 °C. Most of the processes that grew the metal burn the ligands of Ru, Rh or Ir, and none confirms the model's growth from a chloride, or of a silicide or an aluminide.", "The model also missed our pass mark on published processes for Co, Cu, Ni, Pt, W and four nitrides, with no silicide or aluminide among them. They were listed beforehand, but the model was then changed after runs on closely related cycles, and a few weren't calculated. In rev-vdW-DF2 it grew the metal in 13 of 15 that did (7 if every adsorbate crowds every other, and 4 in RPBE), though two of those were only a Cu precursor's own decomposition. The count stayed at 13 until more of nitrogen's steps were added, which made it 14, but that came after these results had been seen, so the gain is no test. It grew the metal in just 2 of 12 more that had been set aside as poorer tests. It grew a conducting nitride in 2 of 10 that did, and only from 450 °C. Of 28 that gave an oxide, another nitride or nothing, it wrongly grew the conductor in 11 (4 with that crowding), and nothing in 14. With O₂ or O₃ as the only co-reactant, all 12 processes of Co, Cu, Ni and W really gave oxides, but it gave the metal in 7. It was off by a mean 122 K (23% of the absolute temperature; +89 K with its sign) in 11 lowest reported temperatures of growth, most of all on the nitrides, against 79 K for guessing their median. In 11 temperatures of decomposition, many only bounds and none on Cu or Ni, it was off by 264 K (51%; +264 K), or 135 K (26%; +84 K) with graphite, against 66 K. Those figures count as 650 °C the 2 that didn't grow below that, and the 7 that didn't decompose (1 with graphite).", "Against the tabulated enthalpies of 26 whole reactions of 12 precursors (halides, carbonyls and RuO₄), for each molecule of precursor, the mean absolute error was 1.57 eV (47% of the mean size) in rev-vdW-DF2, 1.59 (47%) in r²SCAN+rVV10, 1.94 (57%) in optB88-vdW and 1.76 (52%) in RPBE. Every one was too far uphill in every method, so the methods' spread doesn't show this error. VASP repeated three of them in all but RPBE, and was a further 0.05 to 0.36 eV uphill (2% to 13% of the error). In rev-vdW-DF2, 93 differences between them of over 0.3 eV (5.1 on average) were 15% off, and 95% had the right sign. So rev-vdW-DF2 missed our pass mark (0.5 eV and 15%). For 3 that burn two precursors' ligands, the mean absolute error was 5.53 eV (8.9% of the mean size) in rev-vdW-DF2, 4.46 (7.1%) in r²SCAN+rVV10, 5.67 (9.1%) in optB88-vdW and 4.88 (7.8%) in RPBE. So rev-vdW-DF2 missed our pass mark (the same).", "Against 15 barriers of small molecules on Ru, Rh, Ir and NiAl, derived from measurements (three are those of functionals that match molecular beams, one of them RPBE), the mean absolute error was 0.41 eV (46% of the mean size) in rev-vdW-DF2, 0.50 (55%) in r²SCAN+rVV10, 0.35 (39%) in optB88-vdW and 0.16 (18%) in RPBE. On average rev-vdW-DF2 put the 7 from the gas 0.56 eV (77%) too low, the 5 splittings on the surface 0.29 eV (31%) too low and the 3 recombinations 0.28 eV (22%) too high. In rev-vdW-DF2, 29 differences between them of over 0.2 eV (0.87 on average) were 58% off, and 86% had the right sign. So rev-vdW-DF2 missed our pass mark (0.2 eV and 25%, with differences under 50% off and 85% right in sign). RPBE met it. Trends between faces are barely tested. No measured case had a halogen, a precursor or a large ligand, or was on Mo or a silicide.", "Against 9 binding energies of H, O and small molecules on Ru, Rh and Ir, derived from measurements, the mean absolute error was 0.33 eV (29% of the mean size) in rev-vdW-DF2, 0.49 (43%) in r²SCAN+rVV10, 0.33 (29%) in optB88-vdW and 0.29 (25%) in RPBE. In rev-vdW-DF2, all of them were too strong. RPBE's error is mostly that of NH₃ and two alkanes, which it binds too weakly or not at all. In rev-vdW-DF2, 7 differences between them of over 0.2 eV (0.61 on average) were 25% off, and 100% had the right sign. So rev-vdW-DF2 missed our pass mark (0.2 eV and 25%, with differences under 50% off and 85% right in sign). Trends between faces are barely tested. No measured case had a halogen, a precursor or a large ligand, or was on Mo or a compound."], "this_network": {"fragments": 112, "steps": {"with a saddle": 162, "with no saddle on their lowest proposed path": 2, "with an estimated top": 1}, "layers": 22}, "how_steps_are_given": "Each functional's list is the reaction energy and the barrier (electronic, in eV), and log10 of the rate constant per second at 200, 300 and 400 °C. All are for the bare face, and count from reactants that lie apart, so crowding changes them. A rate is the constant times each reactant's coverage, and a landing's is for one site at its dose's pressure. The bonds and the prefactor are rev-vdW-DF2's, and the prefactor goes with the electronic barrier at 300 °C. The lists of fastest steps rank only scissions, chosen transfers and desorption, and not additions or most other reverse steps, which may be faster.", "cycle": {"simulation": "rev-vdW-DF2's at 225 °C", "outcome": "growth, off the film's composition, with solid Al2O3 favoured; the co-reactant by itself, from the clean face, goes on depositing its own metal", "its last cycle's balance for each Cu atom, to two figures, without traces but with side reactions, which an endless supply of gas can make huge": "Cu(P(CH3)3)(acac)(g) + 0.52 [Al(N(CH3)2)3]2(g) → Cu(s) + 0.99 Al(N(CH3)2)2(acac)(g) + 0.048 Al(N(CH3)2)3(g) + P(CH3)3(g) + 0.99 CH3NCH2(g) + 0.49 H2(g)", "route": "One closed route along that cycle's net flows, for one unit of Cu. Others run beside it, so its net reaction needn't be the balance. On balance this route takes up no H2.", "net": {"reaction": "Cu(P(CH3)3)(acac)(g) + 1/2 [Al(N(CH3)2)3]2(g) → Cu(s) + Al(N(CH3)2)2(acac)(g) + P(CH3)3(g) + CH3NCH2(g) + 1/2 H2(g)", "electronic energy, and free energy at 200, 300 and 400 °C with each gas at 1 bar, in eV": {"rev-vdW-DF2": [0.22, -1.47, -1.77, -2.07], "r²SCAN+rVV10": [0.31, -1.38, -1.68, -1.98], "optB88-vdW": [0.28, -1.42, -1.72, -2.02], "RPBE": [-0.23, -1.93, -2.23, -2.53]}, "agreement": "The functionals agree on the sign at 300 °C, where they differ by up to 0.55 eV, or 30% of its mean size.", "by_other_methods": {"about": "Enthalpy at 298 K, partly from measurement. The gases and the solid's free atoms are in each method, in Gaussians, with rev-vdW-DF2's vibrations. The atoms condense by their elements' measured enthalpies of sublimation (CRC Handbook, 2000), and a compound forms from its elements in rev-vdW-DF2. It has no spin–orbit coupling, whose lowering of a heavy atom would put deposition further downhill. No rate or simulation uses it. Against the tabulated enthalpies of 12 reductions of gaseous halides and oxides by H₂, the mean absolute error was 0.46 eV (20% of the mean size) in ωB97M-V, 0.55 (23%) in ωB97M(2) and 0.35 (15%) in CCSD(T). So ωB97M-V missed our pass mark (0.5 eV and 15%). On the 26 reactions by which the slabs' methods were checked, the mean absolute error was 0.72 eV (21% of the mean size) in ωB97M-V, 0.85 (25%) in ωB97M(2) and 0.32 (9.4%) in CCSD(T). On the 3 that burn ligands, the mean absolute error was 1.68 eV (2.7% of the mean size) in ωB97M-V, 1.68 (2.7%) in ωB97M(2) and 0.32 (2.1%) in CCSD(T) (on the 1 that gave a value). No scored case had Rh or Ir.", "enthalpy_at_25_°C_eV": {"ωB97M-V": 0.2, "ωB97M(2)": 0.57}}}, "doses": [{"dose": "Cu(P(CH3)3)(acac)", "sum": "Cu(P(CH3)3)(acac)(g) + Al(N(CH3)2)3* → Cu(s) + Al(N(CH3)2)2(acac)* + P(CH3)3(g) + CH3NCH2(g) + 1/2 H2(g)", "steps": [{"step": "Cu(P(CH3)3)(acac)(g) → Cu(P(CH3)3)(acac)*", "rev-vdW-DF2": [-3.27, 0.0, 3.7, 3.7, 3.6], "r²SCAN+rVV10": [-3.6, 0.0, 3.7, 3.7, 3.6], "optB88-vdW": [-3.49, 0.0, 3.7, 3.7, 3.6], "RPBE": [-1.33, 0.0, 3.7, 3.7, 3.6]}, {"step": "Cu(P(CH3)3)(acac)* → Cu(P(CH3)3)* + acac*", "rev-vdW-DF2": [-0.61, 0.29, 9.2, 9.8, 10.2], "r²SCAN+rVV10": [-0.53, 0.43, 7.8, 8.6, 9.2], "optB88-vdW": [-0.61, 0.24, 9.7, 10.2, 10.6], "RPBE": [-0.96, 0.07, 11.5, 11.7, 11.8], "bonds_at_the_saddle": "Cu–O 3.00 Å", "log10_prefactor": 12.3}, {"step": "Al(N(CH3)2)3* → Al(N(CH3)2)2* + N(CH3)2*", "rev-vdW-DF2": [-0.33, 0.92, 4.0, 5.6, 6.8], "r²SCAN+rVV10": [-0.21, 1.09, 2.2, 4.2, 5.6], "optB88-vdW": [-0.31, 0.91, 4.0, 5.7, 6.9], "RPBE": [-0.16, 0.78, 5.5, 6.9, 7.9], "bonds_at_the_saddle": "Al–N 3.56 Å", "log10_prefactor": 13.7}, {"step": "Al(N(CH3)2)2* + acac* → Al(N(CH3)2)2(acac)*", "note": "Its lowest proposed path only rose, with no saddle, so the barrier is a lower bound for that path.", "rev-vdW-DF2": [-0.19, 1.15, 0.6, 2.6, 4.0], "r²SCAN+rVV10": [-0.17, 1.25, -0.5, 1.7, 3.3], "optB88-vdW": [-0.29, 1.14, 0.6, 2.6, 4.1], "RPBE": [0.27, 1.35, -1.6, 0.8, 2.5], "log10_prefactor": 12.7}, {"step": "Cu(P(CH3)3)* → Cu* + P(CH3)3*", "rev-vdW-DF2": [0.34, 0.83, 3.8, 5.4, 6.4], "r²SCAN+rVV10": [0.5, 0.99, 2.1, 4.0, 5.2], "optB88-vdW": [0.28, 0.77, 4.4, 5.8, 6.8], "RPBE": [0.43, 0.99, 2.1, 3.9, 5.2], "bonds_at_the_saddle": "Cu–P 3.75 Å", "log10_prefactor": 12.6}, {"step": "P(CH3)3* → P(CH3)3(g)", "rev-vdW-DF2": [1.37, 1.37, 2.6, 5.0, 6.5], "r²SCAN+rVV10": [1.52, 1.52, 1.0, 3.6, 5.4], "optB88-vdW": [1.42, 1.42, 2.0, 4.5, 6.1], "RPBE": [0.62, 0.62, 10.6, 11.5, 12.1], "log10_prefactor": 17.0}, {"step": "N(CH3)2* → CH3NCH2* + H*", "rev-vdW-DF2": [0.13, 0.82, 5.5, 6.9, 7.8], "r²SCAN+rVV10": [0.24, 0.82, 5.6, 6.9, 7.9], "optB88-vdW": [0.02, 0.81, 5.7, 7.0, 8.0], "RPBE": [0.24, 0.82, 5.6, 6.9, 7.9], "bonds_at_the_saddle": "C–H 1.97 Å", "log10_prefactor": 14.1}, {"step": "CH3NCH2* → CH3NCH2(g)", "rev-vdW-DF2": [2.05, 2.05, -3.1, 0.5, 3.1], "r²SCAN+rVV10": [2.06, 2.06, -3.2, 0.5, 3.1], "optB88-vdW": [2.19, 2.19, -4.5, -0.6, 2.1], "RPBE": [1.2, 1.2, 6.0, 8.0, 9.5], "log10_prefactor": 18.6}, {"step": "2 H* → H2*", "times": "1/2", "rev-vdW-DF2": [0.36, 0.85, 4.6, 6.1, 7.2], "r²SCAN+rVV10": [0.34, 0.98, 3.3, 5.0, 6.2], "optB88-vdW": [0.46, 0.93, 3.8, 5.4, 6.6], "RPBE": [0.26, 0.89, 4.3, 5.8, 6.9], "bonds_at_the_saddle": "H–H 0.97 Å", "log10_prefactor": 13.6}, {"step": "H2* → H2(g)", "times": "1/2", "rev-vdW-DF2": [0.05, 0.05, 12.0, 12.0, 11.9], "r²SCAN+rVV10": [0.05, 0.05, 12.1, 12.0, 11.9], "optB88-vdW": [0.06, 0.06, 11.9, 11.9, 11.8], "RPBE": [-0.01, 0.0, 12.7, 12.5, 12.4], "log10_prefactor": 12.4}, {"step": "Cu* → Cu(s)", "reaction_energy_eV": {"rev-vdW-DF2": -0.56, "r²SCAN+rVV10": -0.84, "optB88-vdW": -0.5, "RPBE": -0.47}}]}, {"dose": "Al(N(CH3)2)3", "sum": "Al(N(CH3)2)2(acac)* + 1/2 [Al(N(CH3)2)3]2(g) → Al(N(CH3)2)2(acac)(g) + Al(N(CH3)2)3*", "steps": [{"step": "Al(N(CH3)2)2(acac)* → Al(N(CH3)2)2(acac)(g)", "rev-vdW-DF2": [3.17, 3.17, -11.4, -5.6, -1.6], "r²SCAN+rVV10": [3.38, 3.38, -13.7, -7.5, -3.2], "optB88-vdW": [3.43, 3.43, -14.3, -8.0, -3.6], "RPBE": [0.71, 0.71, 13.0, 13.1, 13.1], "log10_prefactor": 22.2}, {"step": "[Al(N(CH3)2)3]2(g) → 2 Al(N(CH3)2)3*", "times": "1/2", "rev-vdW-DF2": [-4.14, 0.0, 4.7, 4.6, 4.3], "r²SCAN+rVV10": [-4.46, 0.0, 4.7, 4.6, 4.5], "optB88-vdW": [-4.27, 0.0, 4.7, 4.6, 4.5], "RPBE": [-1.81, 0.0, -0.3, -1.7, -2.7]}]}]}, "competing_reactions": {"fastest_steps_of_each_reactant_and_ligand": {"Cu(P(CH3)3)(acac)*": [{"step": "Cu(P(CH3)3)(acac)* → Cu(P(CH3)3)* + acac*", "values": "as above"}, {"step": "Cu(P(CH3)3)(acac)* → Cu(CH3C(O)CHC(CH2)O)(P(CH3)3)* + H*", "rev-vdW-DF2": [-0.7, 0.63, 6.4, 7.3, 8.0], "r²SCAN+rVV10": [-0.66, 0.73, 5.3, 6.4, 7.2], "optB88-vdW": [-0.79, 0.57, 7.0, 7.8, 8.4], "RPBE": [-0.48, 0.76, 5.0, 6.2, 7.0], "bonds_at_the_saddle": "C–H 1.60 Å", "log10_prefactor": 12.8}, {"step": "Cu(P(CH3)3)(acac)* → Cu(acac)* + P(CH3)3*", "rev-vdW-DF2": [-0.35, 0.76, 4.5, 5.9, 6.9], "r²SCAN+rVV10": [-0.25, 0.8, 4.2, 5.6, 6.6], "optB88-vdW": [-0.4, 0.76, 4.6, 6.0, 6.9], "RPBE": [-0.18, 0.85, 3.6, 5.2, 6.2], "bonds_at_the_saddle": "Cu–P 3.60 Å", "log10_prefactor": 12.6}, {"step": "Cu(P(CH3)3)(acac)* → Cu(P(CH3)3)(acac)(g)", "rev-vdW-DF2": [3.27, 3.27, -15.6, -9.6, -5.5], "r²SCAN+rVV10": [3.6, 3.6, -19.1, -12.6, -8.0], "optB88-vdW": [3.49, 3.49, -17.9, -11.5, -7.1], "RPBE": [1.33, 1.33, 5.1, 7.4, 9.1], "log10_prefactor": 19.1}], "Al(N(CH3)2)3*": [{"step": "Al(N(CH3)2)3* → Al(N(CH3)2)2* + N(CH3)2*", "values": "as above"}, {"step": "Al(N(CH3)2)3* → Al(N(CH3)2)3(g)", "rev-vdW-DF2": [3.02, 3.02, -12.4, -6.9, -3.1], "r²SCAN+rVV10": [3.28, 3.28, -15.2, -9.3, -5.1], "optB88-vdW": [3.15, 3.15, -13.8, -8.1, -4.1], "RPBE": [1.33, 1.33, 5.6, 7.9, 9.5], "log10_prefactor": 19.6}], "H2*": [{"step": "H2* → H2(g)", "values": "as above"}, {"step": "H2* → 2 H*", "rev-vdW-DF2": [-0.36, 0.49, 6.2, 6.9, 7.3], "r²SCAN+rVV10": [-0.34, 0.64, 4.6, 5.6, 6.2], "optB88-vdW": [-0.46, 0.47, 6.5, 7.1, 7.5], "RPBE": [-0.26, 0.63, 4.7, 5.7, 6.3], "bonds_at_the_saddle": "H–H 0.97 Å", "log10_prefactor": 11.2}], "acac*": [{"step": "acac* → CH3CCHC(CH3)O* + O*", "rev-vdW-DF2": [-0.55, 0.29, 8.9, 9.3, 9.7], "r²SCAN+rVV10": [-0.32, 0.53, 6.4, 7.3, 7.9], "optB88-vdW": [-0.67, 0.15, 10.4, 10.6, 10.7], "RPBE": [-0.16, 0.64, 5.2, 6.2, 7.0], "bonds_at_the_saddle": "C–O 1.98 Å", "log10_prefactor": 11.9}, {"step": "acac* → CH3C(CH)O* + CH3CO*", "rev-vdW-DF2": [0.01, 0.48, 7.0, 7.8, 8.3], "r²SCAN+rVV10": [0.18, 0.67, 5.0, 6.1, 6.9], "optB88-vdW": [-0.09, 0.38, 8.1, 8.6, 9.1], "RPBE": [0.03, 0.72, 4.4, 5.7, 6.5], "bonds_at_the_saddle": "C–C 2.10 Å", "log10_prefactor": 12.0}, {"step": "acac* → CH3C(O)CHC(CH2)O* + H*", "rev-vdW-DF2": [-0.42, 0.75, 5.1, 6.1, 6.9], "r²SCAN+rVV10": [-0.36, 0.93, 3.2, 4.6, 5.6], "optB88-vdW": [-0.51, 0.71, 5.5, 6.5, 7.2], "RPBE": [-0.21, 1.14, 0.9, 2.7, 4.0], "bonds_at_the_saddle": "C–H 1.64 Å", "log10_prefactor": 12.8}], "P(CH3)3*": [{"step": "P(CH3)3* → P(CH3)3(g)", "values": "as above"}, {"step": "P(CH3)3* → P(CH3)2* + CH3*", "rev-vdW-DF2": [-0.59, 1.73, -4.1, -1.0, 1.2], "r²SCAN+rVV10": [-0.48, 1.98, -6.8, -3.2, -0.7], "optB88-vdW": [-0.68, 1.69, -3.8, -0.7, 1.4], "RPBE": [-0.58, 1.86, -5.6, -2.2, 0.2], "bonds_at_the_saddle": "C–P 2.41 Å", "log10_prefactor": 14.2}], "N(CH3)2*": [{"step": "N(CH3)2* → CH3NCH2* + H*", "values": "as above"}]}, "the_precursor_alone": {"about": "One dose and purge of the precursor on the clean face at 400 °C, in rev-vdW-DF2's simulation.", "gases_given_off_less_taken_up_per_nm2": {"Cu(P(CH3)3)(acac)(g)": -7.1, "P(CH3)3(g)": 7.1, "H2(g)": 3.1, "CH2CHCHCCH2(g)": 2.5, "CH3CHO(g)": 1.6, "CH3C(O)CHCCH2(g)": 0.53, "CH3CCH(g)": 0.48}, "left_on_each_nm2": {"O*": 8.2, "Cu*": 1.9, "Al(acac)*": 1.9, "CHCC*": 1.2}, "one_of_its_routes": "13/5 CuAl(s) + Cu(P(CH3)3)(acac)(g) → 2/5 Cu9Al4(s) + Al(acac)* + P(CH3)3(g)", "steps": [{"step": "Cu(P(CH3)3)(acac)(g) → Cu(P(CH3)3)(acac)*", "values": "as above"}, {"step": "Cu(P(CH3)3)(acac)* → Cu(P(CH3)3)* + acac*", "values": "as above"}, {"step": "Cu(P(CH3)3)* → Cu* + P(CH3)3*", "values": "as above"}, {"step": "P(CH3)3* → P(CH3)3(g)", "values": "as above"}, {"step": "Cu* → Cu(s)", "values": "as above"}, {"step": "9/5 CuAl(s) → 1/5 Cu9Al4(s) + Al*", "times": "13/9", "reaction_energy_eV": {"rev-vdW-DF2": 0.4, "r²SCAN+rVV10": 0.63, "optB88-vdW": 0.31, "RPBE": 0.45}}, {"step": "Al* + acac* → Al(acac)*", "note": "Its top is the highest of several saddles.", "rev-vdW-DF2": [-0.51, 0.72, 4.9, 6.2, 7.2], "r²SCAN+rVV10": [-0.54, 0.8, 4.0, 5.5, 6.5], "optB88-vdW": [-0.51, 0.75, 4.5, 5.9, 6.9], "RPBE": [0.03, 0.57, 6.5, 7.5, 8.3], "bonds_at_the_saddle": "Al–O 1.79 Å", "log10_prefactor": 12.5}, {"step": "9/4 Cu(s) + Al* → 1/4 Cu9Al4(s)", "times": "4/9", "reaction_energy_eV": {"rev-vdW-DF2": -0.84, "r²SCAN+rVV10": -1.13, "optB88-vdW": -0.69, "RPBE": -0.91}}]}, "by_thermodynamics": {"about": "Each reactant's most favourable overall reaction by itself or with the film, whatever its rate, among the calculated solids and this network's gases, by rev-vdW-DF2's free energy at 300 °C.", "Cu(P(CH3)3)(acac)": {"reaction": "73/5 CuAl(s) + Cu(P(CH3)3)(acac)(g) → 26/15 Cu9Al4(s) + 2/3 Al2O3(s) + 4/3 Al4C3(s) + AlP(s) + 4 CH4(g)", "electronic energy, and free energy at 200, 300 and 400 °C with each gas at 1 bar, in eV": {"rev-vdW-DF2": [-10.43, -11.94, -12.18, -12.42], "r²SCAN+rVV10": [-11.51, -13.02, -13.25, -13.5], "optB88-vdW": [-11.42, -12.92, -13.16, -13.41], "RPBE": [-7.88, -9.38, -9.62, -9.86]}, "agreement": "The functionals agree on the sign at 300 °C, where they differ by up to 3.63 eV, or 30% of its mean size."}, "Al(N(CH3)2)3": {"reaction": "72/5 CuAl(s) + [Al(N(CH3)2)3]2(g) → 8/5 Cu9Al4(s) + Al4C3(s) + 6 AlN(s) + 9 CH4(g)", "electronic energy, and free energy at 200, 300 and 400 °C with each gas at 1 bar, in eV": {"rev-vdW-DF2": [-17.94, -23.33, -24.26, -25.19], "r²SCAN+rVV10": [-19.57, -24.96, -25.89, -26.82], "optB88-vdW": [-19.13, -24.52, -25.45, -26.38], "RPBE": [-16.71, -22.1, -23.03, -23.96]}, "agreement": "The functionals agree on the sign at 300 °C, where they differ by up to 2.86 eV, or 12% of its mean size."}, "H2": "none"}, "decomposition_in_the_gas": {"method": "Single points in Gaussian bases in our DFT code, on PBE0-D3(BJ) structures, for the single steps that a search with the learned potential OrbMol-v2 found likeliest. Saddles have transition-state theory's rates, and bonds that break without one a ceiling, from rejoining at every collision. The rates are for 10 Pa of the vapour in 100 Pa of N2, and are forward ones alone, so less is lost where the products rejoin. Surfaces, chains and routes of several steps aren't counted, and can be far faster. Against 5 measured rates of silanes' and aluminium alkyls' eliminations at high pressure, the rates were off by a mean factor of 18.1 in ωB97M-V, 19.8 in PBE0-D3(BJ) and 86.0 in r²SCAN-D4. As free-energy barriers, in ωB97M-V, 8 differences between them of over 0.2 eV (0.68 on average) were 29% off, and 100% had the right sign. So ωB97M-V missed our pass mark (tenfold, with differences under 50% off and 85% right in sign). No transition metal's rate was checked, nor the slowing at low pressure. These rates aren't in the simulation.", "Cu(P(CH3)3)(acac)": {"fastest_at_400_°C": "Cu(P(CH3)3)(acac) → Cu(acac) + P(CH3)3", "log10 of a ceiling on the calculated channels' forward rate per second at 200, 300 and 400 °C": {"ωB97M-V": [-0.7, 2.6, 4.8], "PBE0-D3(BJ)": [-2.0, 1.4, 3.9], "r²SCAN-D4": [-4.5, -0.6, 2.1], "ωB97M(2)": [-3.0, 0.6, 3.1], "CCSD(T)": [-1.6, 1.8, 4.1]}}, "Al(N(CH3)2)3": {"fastest_at_400_°C": "Al(N(CH3)2)3 → AlH(N(CH3)2)2 + CH3NCH2", "doubts": ["These are the rates of the route through single Al(N(CH3)2)3 alone, and neither the vapour's rate nor a ceiling on it: at 300 °C it's mostly oligomers, which may decompose far faster by themselves.", "Some of these results are doubtful; see the notes after them."], "log10 of the calculated channels' forward rate per second at 200, 300 and 400 °C": {"ωB97M-V": [-10.5, -5.0, -1.2], "PBE0-D3(BJ)": [-9.6, -4.3, -0.5], "r²SCAN-D4": [-8.3, -3.2, 0.4], "ωB97M(2)": [-10.5, -5.0, -1.2], "CCSD(T)": [-10.8, -5.3, -1.4]}, "notes_on_the_results": {"doubts": ["The splitting of Al2(N(CH3)2)6 isn't counted as decomposition. In ωB97M-V, under 0.1% of the formula units in 10 Pa are single Al(N(CH3)2)3 at 100 °C, and 16.8% at 400 °C. The total lacks their reactions with each other, and the oligomers' own channels."]}}, "H2": {"fastest_at_400_°C": "H2 → 2 H", "log10 of a ceiling on the calculated channels' forward rate per second at 200, 300 and 400 °C": {"ωB97M-V": [-39.8, -31.6, -25.8], "PBE0-D3(BJ)": [-38.0, -30.1, -24.5], "r²SCAN-D4": [-39.4, -31.3, -25.6], "ωB97M(2)": [-39.8, -31.6, -25.8], "CCSD(T)": [-40.2, -31.9, -26.1]}}}}, "simulated_growth": {"about": "Simulated every 25 °C. Growth is the metal's atoms a nm² in the last cycle, and counts from 0.15. It's unlimited, as in chemical vapour deposition, if it's over 30 or if a dose of the precursor by itself still deposits over a quarter as much after 200 to 1,900 s of it, on the shared steps, which lack any traps or routes that this cycle's add. That deposit may then still be changing, by tenfold or more. What one reactant deposits otherwise is named at about that share, and etching is a net loss of the metal. Such rates assume an endless supply of gas. Self-limited growth needn't be saturated, since the cycle may clear the residues that stop a reactant by itself. A window is where growth is self-limited, the metal's share of the deposit is within 9 at.% of the film's, the precursor doesn't go on depositing with its residues, and no foreign solid is named. One is named only if it's favoured at the end of every dose (in unlimited growth, of the precursor's), among the elements and the incomplete set of compounds, nearly all binary, that were calculated. The face also has to hold over one atom a nm² of each of its foreign elements, even if only in whole ligands, so a solid may be favoured within a window too. Of several, the one that gains most for each of its atoms is named, though another may be more stable. Where the cycles swing, and no solid passes that test in all of them, one that passes it in over half of them is named. All four functionals put every checked deposition from a halide, a carbonyl or RuO4 too far uphill, by about half of its enthalpy's mean size, so a lack of growth, or etching, may be false even where they agree.", "doubt": "Any metal from the precursor by itself grows at this compound face's rates, though it would soon cover the face, so such growth may be false. The precursor's carbon has no sink in the model's main runs, so any that stays shuts the face, and limits the growth by assumption. A lack of deposition by the precursor alone, or a window's upper end, is therefore no sign that it's stable. In the other limit, if its carbon can also become graphite with no barrier, which may be too easy, the precursor alone still stops up to 650 °C in rev-vdW-DF2. Other residues, or fragments that don't reach bare C, can still shut the face, so that is no sign of stability either. At 200 °C in rev-vdW-DF2, where no growth is given, Cu starts to deposit within 200 more cycles, though perhaps not as the pure film. A functional was run so long at one temperature at most, so growth may start late at others too. Near or below the simulated amounts of O*, DFT's layers rebuild the face or react, so their saturation is unsure, and a real face may go on reacting.", "rev-vdW-DF2": {"outcomes": {"50 to 75 °C": "no growth of CuAl, with solid Al2O3 favoured", "100 to 200 °C": "no growth of CuAl, with solid Al2O3 favoured; the co-reactant by itself, from the clean face, goes on depositing its own metal", "225 to 375 °C": "growth, off the film's composition, with solid Al2O3 favoured; the co-reactant by itself, from the clean face, goes on depositing its own metal", "400 to 450 °C": "growth, with solid Al2O3 favoured; the co-reactant by itself, from the clean face, goes on depositing its own metal", "475 °C": "growth, off the film's composition, with solid Al2O3 favoured; the co-reactant by itself, from the clean face, goes on depositing its own metal", "500 °C": "the cycles deposit an excess of the co-reactant's metal, off the film's composition, with solid Al2O3 favoured; a dose converts or removes nearly all of the main solid within reach, so the amounts may depend on that assumed depth; the co-reactant by itself, from the clean face, goes on depositing its own metal", "525 °C": "the cycles deposit an excess of the co-reactant's metal, off the film's composition; a dose converts or removes nearly all of the main solid within reach, so the amounts may depend on that assumed depth; the co-reactant by itself, from the clean face, goes on depositing its own metal", "550 to 650 °C": "the cycles deposit an excess of the co-reactant's metal, off the film's composition; the co-reactant by itself, from the clean face, goes on depositing its own metal"}, "°C": [100, 150, 200, 250, 300, 350, 400], "Cu in a cycle": [0, 0.043, 0.085, 0.21, 1.9, 1.5, 0.98], "Al in a cycle": [0, 0, 0, 0.0085, 0.87, 0.71, 0.89], "Cu from the precursor alone, with no sink for its carbon": [0, 0, 0, 0, 0, 0, 0.0051], "Cu from the precursor alone, if its residues can form solids, and its carbon graphite, with no barrier": [0, 0, 0, 0, 0, 0, 0.0064], "atoms from Al(N(CH3)2)3 alone, in one dose after a long exposure of the clean face": [0.46, 34, 1100, 17000, 180000, 1200000, 5600000], "still_changing_in_the_last_cycle": "150 to 250 and 350 to 425 °C", "earlier_cycles_that_did_grow_where_the_last_doesn't,_if_ten_or_more": {"175 °C": 11, "200 °C": 81}, "where_the_layer_swings_from_cycle_to_cycle_so_that_the_last_ones'_mean_is_given": "475 to 500 °C", "C left in broken ligands by its first dose": [11, 11, 10, 9.6, 4.0, 3.9, 3.6], "at_200_°C_where_the_cycles_give_no_growth": {"left_on_each_nm2": {"Cu*": 8.1, "O*": 5.2, "CH3C(CH)O*": 2.8, "Al(N(CH3)2)3*": 1.7}, "Cu in a cycle, as the mean of the last 20 of 200 more": 0.16, "most_limiting_step": "Al(N(CH3)2)2* + acac* → Al(N(CH3)2)2(acac)*, in the dose and purge of Cu(P(CH3)3)(acac). Its barrier on the bare face is 1.15 eV. Made ten times faster both ways, it raises the growth a few cycles later from 0.087 to 0.39, the most of 10 tried that pile up no residue. Over the last 20 of 200 more cycles the mean growth is 0.44 with that haste, and 0.16 without."}}, "r²SCAN+rVV10": {"outcomes": {"50 to 100 °C": "no growth of CuAl, with solid Al2O3 favoured", "125 to 150 °C": "self-limited growth, off the film's composition, with solid Al2O3 favoured", "175 to 325 °C": "growth, off the film's composition, with solid Al2O3 favoured; the co-reactant by itself, from the clean face, goes on depositing its own metal", "350 to 450 °C": "no growth of CuAl, with solid Al2O3 favoured; the co-reactant by itself, from the clean face, goes on depositing its own metal", "475 to 500 °C": "growth, off the film's composition, with solid Al2O3 favoured; the co-reactant by itself, from the clean face, goes on depositing its own metal", "525 to 600 °C": "the cycles deposit an excess of the co-reactant's metal, off the film's composition, with solid Al2O3 favoured; the co-reactant by itself, from the clean face, goes on depositing its own metal", "625 to 650 °C": "the cycles deposit an excess of the co-reactant's metal, off the film's composition; a dose converts or removes nearly all of the main solid within reach, so the amounts may depend on that assumed depth; the co-reactant by itself, from the clean face, goes on depositing its own metal"}, "°C": [100, 150, 200, 250, 300, 350, 400], "Cu in a cycle": [0.071, 0.99, 1.1, 1.4, 1.4, 0.072, 0], "Al in a cycle": [0, 0, 0, 0, 0.11, 0.035, 0], "Cu from the precursor alone, with no sink for its carbon": [0, 0, 0, 0, 0.0054, 0, 0], "Cu from the precursor alone, if its residues can form solids, and its carbon graphite, with no barrier": [0, 0, 0, 0, 0.0055, 0, 0], "atoms from Al(N(CH3)2)3 alone, in one dose after a long exposure of the clean face": [0, 0.042, 2.3, 69, 1200, 13000, 100000], "still_changing_in_the_last_cycle": "75 to 250, 300 to 350 and 425 °C", "earlier_cycles_that_did_grow_where_the_last_doesn't,_if_ten_or_more": {"75 °C": 73, "100 °C": 51, "350 °C": 58, "375 °C": 11}, "C left in broken ligands by its first dose": [3.7, 14, 13, 12, 11, 5.0, 3.4], "at_100_°C_where_the_cycles_give_no_growth": {"left_on_each_nm2": {"CH3C(CH)O*": 4.0, "O*": 1.5, "Cu*": 1.4, "AlH(N(CH3)2)2*": 1.1}, "most_limiting_step": "Cu(P(CH3)3)* → Cu* + P(CH3)3*, in the dose and purge of Cu(P(CH3)3)(acac). Its barrier on the bare face is 0.99 eV. Made ten times faster both ways, it raises the growth a few cycles later from 0.069 to 0.22, the most of 10 tried that pile up no residue. Over the last 20 of 200 more cycles the mean growth is 0.16 with that haste, and 0.053 without. It makes a bare adatom, which real growth may not need."}}, "optB88-vdW": {"outcomes": {"50 to 75 °C": "no growth of CuAl, with solid Al2O3 favoured", "100 to 200 °C": "no growth of CuAl, with solid Al2O3 favoured; the co-reactant by itself, from the clean face, goes on depositing its own metal", "225 °C": "growth, off the film's composition, with solid Al2O3 favoured; the co-reactant by itself, from the clean face, goes on depositing its own metal", "250 to 300 °C": "no growth of CuAl, with solid Al2O3 favoured; the co-reactant by itself, from the clean face, goes on depositing its own metal", "325 to 425 °C": "growth, off the film's composition, with solid Al2O3 favoured; the co-reactant by itself, from the clean face, goes on depositing its own metal", "450 to 475 °C": "growth, with solid Al2O3 favoured; the co-reactant by itself, from the clean face, goes on depositing its own metal", "500 to 525 °C": "the cycles deposit an excess of the co-reactant's metal, off the film's composition, with solid Al2O3 favoured; the co-reactant by itself, from the clean face, goes on depositing its own metal", "550 to 600 °C": "the cycles deposit an excess of the co-reactant's metal, off the film's composition; a dose converts or removes nearly all of the main solid within reach, so the amounts may depend on that assumed depth; the co-reactant by itself, from the clean face, goes on depositing its own metal", "625 to 650 °C": "the cycles deposit an excess of the co-reactant's metal, off the film's composition; the co-reactant by itself, from the clean face, goes on depositing its own metal"}, "°C": [100, 150, 200, 250, 300, 350, 400], "Cu in a cycle": [0, 0, 0.083, 0.059, 0.044, 1.6, 1.1], "Al in a cycle": [0, 0, 0, 0, 0.021, 0.69, 0.52], "Cu from the precursor alone, with no sink for its carbon": [0, 0, 0, 0, 0, 0, 0], "Cu from the precursor alone, if its residues can form solids, and its carbon graphite, with no barrier": [0, 0, 0, 0, 0, 0, 0], "atoms from Al(N(CH3)2)3 alone, in one dose after a long exposure of the clean face": [0.57, 44, 210, 2000, 72000, 840000, 3600000], "still_changing_in_the_last_cycle": "225 to 425 °C", "earlier_cycles_that_did_grow_where_the_last_doesn't,_if_ten_or_more": {"250 °C": 59, "275 °C": 26, "300 °C": 42}, "where_the_layer_swings_from_cycle_to_cycle_so_that_the_last_ones'_mean_is_given": "500 to 525 °C", "C left in broken ligands by its first dose": [11, 9.8, 9.7, 8.4, 4.6, 3.7, 3.6], "at_200_°C_where_the_cycles_give_no_growth": {"left_on_each_nm2": {"Cu*": 8.2, "O*": 6.1, "CH3C(CH)O*": 2.3, "Al(N(CH3)2)3*": 1.7}, "most_limiting_step": "N(CH3)2* → CH3NCH2* + H*, in the dose and purge of Cu(P(CH3)3)(acac). Its barrier on the bare face is 0.81 eV. Made ten times faster both ways, it raises the growth a few cycles later from 0.082 to 0.22, the most of 10 tried that pile up no residue. Over the last 20 of 200 more cycles the mean growth is 0.21 with that haste, and 0.075 without."}}, "RPBE": {"outcomes": {"50 °C": "no growth of CuAl, with solid Al2O3 favoured", "75 °C": "growth, off the film's composition, with solid Al2O3 favoured; the co-reactant by itself, from the clean face, goes on depositing its own metal", "100 to 125 °C": "no growth of CuAl, with solid Al2O3 favoured; the co-reactant by itself, from the clean face, goes on depositing its own metal", "150 to 250 °C": "no growth of CuAl, with solid C favoured; the co-reactant by itself, from the clean face, goes on depositing its own metal", "275 to 500 °C": "no growth of CuAl, with solid Al2O3 favoured; the co-reactant by itself, from the clean face, goes on depositing its own metal", "525 to 550 °C": "the cycles deposit an excess of the co-reactant's metal, off the film's composition, with solid Al2O3 favoured; the co-reactant by itself, from the clean face, goes on depositing its own metal", "575 to 650 °C": "the cycles deposit an excess of the co-reactant's metal, off the film's composition; the co-reactant by itself, from the clean face, goes on depositing its own metal"}, "°C": [100, 150, 200, 250, 300, 350, 400], "Cu in a cycle": [0.025, -0.011, -0.015, 0, 0, 0, 0], "Al in a cycle": [0.23, -0.011, -0.015, -0.077, 0, 0, 0], "Cu from the precursor alone, with no sink for its carbon": [0, 0, 0, 0, 0, 0, 0], "Cu from the precursor alone, if its residues can form solids, and its carbon graphite, with no barrier": [0, 0, 0, 0, 0, 0, 0], "atoms from Al(N(CH3)2)3 alone, in one dose after a long exposure of the clean face": [20, 910, 12000, 76000, 180000, 100000, 39000], "still_changing_in_the_last_cycle": "125 to 250 °C", "where_the_layer_swings_from_cycle_to_cycle_so_that_the_last_ones'_mean_is_given": "525 °C", "C left in broken ligands by its first dose": [5.4, 9.0, 8.8, 8.0, 7.1, 1.2, 1.9], "at_50_°C_where_the_cycles_give_no_growth": {"left_on_each_nm2": {"Cu(P(CH3)3)*": 2.1, "AlH(N(CH3)2)2*": 1.6, "CH3C(CH)O*": 1.1, "O*": 0.48}}}, "rev-vdW-DF2, if every adsorbate crowds every other": {"50 to 175 °C": "no growth of CuAl, with solid Al2O3 favoured", "200 to 650 °C": "no growth of CuAl, with solid Al2O3 favoured; the co-reactant by itself, from the clean face, goes on depositing its own metal"}}, "one_simulated_cycle": {"about": "Cycle 100 of rev-vdW-DF2's simulation at 225 °C, on each nm². Only the largest amounts are given.", "doses": [{"dose": "Cu(P(CH3)3)(acac)", "gases_given_off_less_taken_up": {"Cu(P(CH3)3)(acac)(g)": -0.81, "P(CH3)3(g)": 0.81, "CH3NCH2(g)": 0.73, "H2(g)": 0.35, "Al(N(CH3)2)2(acac)(g)": 0.11, "CH3CHO(g)": 0.0088, "CH3CCH(g)": 0.0062}, "left_after_its_purge": {"O*": 8.2, "Cu*": 8.1, "CH3C(CH)O*": 1.2, "Al(N(CH3)2)3*": 0.92, "Al(N(CH3)2)2(acac)*": 0.68}, "change_in_solids": {"Cu(s)": 0.81}}, {"dose": "Al(N(CH3)2)3", "gases_given_off_less_taken_up": {"Al(N(CH3)2)2(acac)(g)": 0.69, "[Al(N(CH3)2)3]2(g)": -0.42, "H2(g)": 0.035, "Al(N(CH3)2)3(g)": 0.035, "CH3NCH2(g)": 0.019}, "left_after_its_purge": {"O*": 8.2, "Cu*": 8.1, "Al(N(CH3)2)3*": 1.7, "CH3C(CH)O*": 1.1}, "change_in_solids": {}}, {"dose": "H2", "gases_given_off_less_taken_up": {"CH3NCH2(g)": 0.053, "CH3CCH(g)": 0.01, "H2(g)": 0.0083}, "left_after_its_purge": {"O*": 8.3, "Cu*": 8.1, "Al(N(CH3)2)3*": 1.6, "CH3C(CH)O*": 1.1, "Al(N(CH3)2)2*": 0.076}, "change_in_solids": {}}], "atoms_still_piling_up_in_each_cycle": {"O": 0.01}}, "simulated_window_up_to_400_°C": {"rev-vdW-DF2": "none", "r²SCAN+rVV10": "none", "optB88-vdW": "none", "RPBE": "none", "agreement": "No functional has one.", "rev-vdW-DF2, if every adsorbate crowds every other": "none", "self-limited growth, without the window's other conditions": {"rev-vdW-DF2": "none", "r²SCAN+rVV10": "125 to 150 °C", "optB88-vdW": "none", "RPBE": "none"}}}